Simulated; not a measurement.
{"formula": "Ti2Ir", "space_group": "I4/mmm", "property": "Mössbauer parameters", "of": {"nucleus": "193Ir"}, "method": {"name": "r²SCAN", "program": "dft", "known_error": "These runs use's own PAW data, which differ from the ground state's."}, "notes": ["Spin–orbit coupling is left out, which can move the gradients at and beside Ir. In our tests it moved some heavy elements' by next to nothing, and Bi's in Bi₂Se₃ by over half."], "caution": "The crystal's structure or ground state is in some doubt; see the notes after the results.", "structure": {"cell": {"a": 3.061, "c": 9.756}, "sites": [["Ti", "4e", 0, 0, 0.3378], ["Ir", "2a", 0, 0, 0]], "relaxed_in": "r²SCAN", "starting_structure": "a calculated one, made by putting other elements into a structure from the Materials Project or the Crystallography Open Database and relaxing it with the learned potential PET-OMat"}, "values": {"sites": {"Ir": {"isomer_shift_mm_per_s": 1.41, "quadrupole_splitting_mm_per_s": -1.7, "Vzz_1e21_V_per_m2": -11.0, "asymmetry": 0, "Vzz_axis": "along c"}}}, "ground_state": {"method": "r²SCAN", "program": "dft", "energy_above_hull_meV_per_atom": 0, "magnetic_order": "none"}, "notes_on_the_results": {"notes": ["The parameters are for atoms at rest. Velocities are for the γ ray of 73 keV. The splitting has the sign of eQVzz, for the ground level's tabulated quadrupole moment Q of +751 mb (Stone, IAEA, INDC(NDS)-0833, 2021).", "By Löwdin's projections in the DFT code, Ir's d orbitals hold 8.01 electrons, and dxy + dx²−y² − (dxz + dyz)/2 − dz² is +0.05, with z along the axis of Vzz. These counts move charge from anions to cations, so they compare only between sites with like neighbours, and to about 0.03 electron. A positive imbalance makes Vzz more positive, but uneven p orbitals, which aren't counted, often outweigh it.", "The isomer shift is against Ir metal, from the density at the nucleus by a straight line that is fitted to the measured shifts of 7 sites. So few sites make the known error itself unsure, and five of them are complex ions, which we calculated in salts of our own choice.", "The remaining notes are on the crystal's structure and ground state.", "Learned potentials relaxed some other structures of this formula and put them higher, and DFT didn't calculate them, so one may still be lower."]}, "run_times": {"this_property": ["r²SCAN single point with electric field gradients (3 atoms, 23,328 k-points): 48 s on 4 vCPUs (Intel Xeon).", "r²SCAN single point with electric field gradients on a coarser k-mesh as a check (3 atoms, 9,000 k-points): 53 s on 4 vCPUs (Intel Xeon).", "r²SCAN single point (3 atoms, 4,608 k-points): 12 s on 4 vCPUs (AMD EPYC).", "Together these used 7.5 vCPU-minutes."]}}